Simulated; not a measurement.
{"formula": "CaGa2Se4", "space_group": "Fddd", "property": "point defect", "of": {"defect": "Se on Ga's site", "site": ["Ga", "32h", 0.0848, 0.3044, 0.2497]}, "method": {"name": "HSE06 supercell at one k-point, with the atoms held where r²SCAN left them after a search in PBEsol, and corrected for its size", "program": "VASP 6.6.1, with our DFT code for the band gap and the permittivities, and pydefect 0.10.1 for the correction"}, "notes": ["VASP then ran HSE06 on six of the defect's structures and on the perfect cell, with the atoms held. Those are the states that were stable in r²SCAN or might become so, and the hybrid hasn't tested any other charge. The valence-band top is the perfect cell's highest level, moved by r²SCAN's step from its k-point to the true top, and the gap of 3.0 eV is HSE06's by our DFT code.", "Only the nearest neighbours are listed, so longer bonds may be left out.", "The remaining notes are on the crystal's structure and ground state.", "The gap in r²SCAN is typically 20 to 30% too narrow, by our tests."], "caution": "Some of these results are doubtful; see the notes after them.", "values": {"host_band_gap_eV": 3.03, "stable_charges": null, "transition_levels": [{"charges": "+3/+1", "above_valence_band_eV": 0.34, "below_conduction_band_eV": 2.7}, {"charges": "+1/-1", "above_valence_band_eV": null, "below_conduction_band_eV": null}, {"charges": "-1/-3", "above_valence_band_eV": 2.43, "below_conduction_band_eV": 0.61}]}, "structure": {"origin_choice": 2, "cell": {"a": 12.737, "b": 21.107, "c": 21.213}, "sites": [["Ca", "8a", 0.125, 0.125, 0.125], ["Ca", "8b", 0.125, 0.125, 0.625], ["Ca", "16g", 0.125, 0.125, 0.3729], ["Ga", "32h", 0.0848, 0.3044, 0.2497], ["Ga", "32h", 0.1237, 0.2612, 0.7506], ["Se", "32h", 0.0021, 0.0932, 0.2486], ["Se", "32h", 0.016, 0.083, 0.7514], ["Se", "32h", -0.0016, 0.2502, 0.1631], ["Se", "32h", 0.0016, 0.2501, 0.6636]], "relaxed_in": "r²SCAN", "starting_structure": "a measured one from the Crystallography Open Database"}, "ground_state": {"method": "r²SCAN", "program": "our DFT code", "energy_above_hull_meV_per_atom": 0, "magnetic_order": "none"}, "notes_on_the_results": {"notes": ["Charges from +3 to −3 were calculated, in a supercell of 56 atoms whose images lie 12.3 Å apart. There, at one mean-value k-point, away from Γ, VASP relaxed 29 defect structures with PBEsol, and then, with r²SCAN, the best at each charge that the defect held. A relaxation stops, often at its first step in the second functional, once it is predicted to gain under 4 meV more in the first or 8 meV in the second, and that gain is counted. One that runs out of steps may have up to 50 meV left. The size correction (after Kumagai and Oba) uses a static permittivity of 9.8 to 12.6 by axis. Of two sites it is on the one that is lowest at a charge of +3, by 0.06 eV in PBEsol. Its other charges were started only there, and on another site its levels may differ.", "As the Fermi level rises through the gap, the defect's charge seems to go from +3 to +1, then −1, then −3. (+3/+1) lies 0.34 eV above the valence-band top and 2.70 eV below the conduction-band bottom. It takes more than one electron at once (negative U), and there the charge +2 lies 0.16 eV higher. (+1/−1) isn't settled: at a charge of 0, the search for a trapped hole found only one that has at most a quarter of its orbital on any one atom, and whose depth this method can't give. Such a carrier can still be a small polaron that one atom shares with its neighbours. By r²SCAN or r²SCAN+rVV10, with the self-interaction taken out, most that we examined had over two thirds of their orbital on seven atoms. Whatever that state's energy, the charges +1 and −1 cross 1.12 eV above the valence-band top and 1.91 eV below the conduction-band bottom, so the acceptor level is at least that deep. The charge of +1 may not be stable at all, since the state at a charge of 0 may lie lower. (−1/−3) lies 2.43 eV above the valence-band top and 0.61 eV below the conduction-band bottom. It takes more than one electron at once (negative U), and there the charge −2 lies 0.12 eV higher.", "Counting from the valence-band top, the study from r²SCAN's energies, in the same gap, has (+3/+1) at 0.20 eV; (+1/−1) unsettled at 1.10 eV; (−1/−3) at 2.35 eV.", "At a charge of +3, it has 3 Se at 2.39 to 2.46 Å, where Ga had 4 Se at 2.39 to 2.43 Å (of which 1 Se is now 3.13 Å away), and one Se atom has moved 0.9 Å away from the defect's site, and two Se have formed a bond of 2.41 Å. At a charge of +1, it has 4 Se at 2.43 to 2.64 Å, where Ga had 4 Se at 2.39 to 2.43 Å. At a charge of −1, it has 3 Se at 2.42 to 2.60 Å, where Ga had 4 Se at 2.39 to 2.43 Å (of which 1 Se is now 3.62 Å away), and lies 1.0 Å off the site. At a charge of −3, it has 2 Se at 2.50 to 2.70 Å and 1 Ca at 2.98 Å, where Ga had 4 Se at 2.39 to 2.43 Å (of which 2 Se are now 3.52 to 3.64 Å away), and lies 1.3 Å off the site, and one Se atom has moved 0.8 Å away from the defect's site.", "HSE06 often makes so wide a gap too narrow, by a few tenths of an eV or, in the widest, by over 2 eV, so levels may lie further from one edge or both than is given, and one just inside the true gap may be missed.", "The remaining notes are on the crystal's structure and ground state.", "An estimate puts this formula's other structure higher. It rests on a stored DFT result in our DFT code's r²SCAN+rVV10, shifted by a fit to the scale of our DFT code's r²SCAN. Only the shift depends on a structure that a learned potential relaxed."], "on_the_method": {"known_error": "This sort of defect wasn't checked systematically, but donors' levels deeper than 0.1 eV were 0.3 eV from measured ones on average, and anion vacancies' 0.5 eV."}}, "run_times": {"this_property": ["Our DFT code, r²SCAN single point (56 atoms, 2×2×2 k-mesh): 39 s on 4 vCPUs (AMD EPYC).", "Our DFT code, HSE06 single point with band energies (56 atoms, 4 k-points, bands at 3 k-points): 15 min on 32 vCPUs (AMD EPYC).", "Our DFT code, r²SCAN single point with band energies (56 atoms, 3×3×3 k-mesh, bands at 4 k-points): 35 s on 16 vCPUs (AMD EPYC).", "Our DFT code, r²SCAN DFPT Γ-point phonons, permittivity and Born charges with their ground state (56 atoms, 16 k-points, further k-points of its own for the field's response): 9.6 min on 16 vCPUs (AMD EPYC).", "pydefect, finite-size charge corrections, 43 runs: 2 to 3 s each on 4 vCPUs, summing to 97 s.", "Its runs, timed or not, include those on the perfect crystal, and the semilocal search for the defect's structures."]}}